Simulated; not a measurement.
{"formula": "Ca2Rh2Zn", "space_group": "C2/c", "property": "electric field gradients and quadrupole couplings", "method": {"name": "r²SCAN", "program": "dft", "known_error": "In our tests on 74 crystals, 83 quadrupole couplings of various elements lay typically 10% from the measured ones, and within 25% four times in five, though small ones can be far off."}, "notes": ["The gradients are for atoms at rest. Vzz is the tensor's principal value of largest size. A coupling is the size of eQVzz/h, for the isotope's tabulated quadrupole moment Q (Stone, IAEA, INDC(NDS)-0833, 2021)."], "caution": "Some of these results are doubtful; see the notes after them.", "structure": {"cell": {"a": 9.777, "b": 5.556, "c": 7.692, "beta": 103.45}, "sites": [["Ca", "8f", 0.1478, 0.1407, 0.1467], ["Rh", "8f", 0.133, 0.3573, 0.5076], ["Zn", "4e", 0, 0.6131, 0.25]], "relaxed_in": "r²SCAN", "starting_structure": "a calculated one, made by putting other elements into a structure from the Materials Project or the Crystallography Open Database and relaxing it with the learned potential PET-OMat"}, "values": {"sites": {"Ca": {"Vzz_1e21_V_per_m2": 2.94, "asymmetry": 0.65, "isotope": "43Ca", "quadrupole_coupling_size_MHz": 2.9, "highest_NQR_line_MHz": 0.594}, "Rh": {"Vzz_1e21_V_per_m2": -7.41, "asymmetry": 0.27}, "Zn": {"Vzz_1e21_V_per_m2": -6.04, "asymmetry": 0.51, "Vzz_axis": "at 16° to its shortest bond (to Rh)", "isotope": "67Zn", "quadrupole_coupling_size_MHz": 17.8, "highest_NQR_line_MHz": 5.11}}}, "ground_state": {"method": "r²SCAN", "program": "dft", "energy_above_hull_meV_per_atom": 26, "magnetic_order": "none"}, "notes_on_the_results": {"notes": ["At Ca and Rh, a coarser mesh of k-points may change the gradient by up to a quarter, or by 0.04 × 10²¹ V/m² where it is small.", "The remaining notes are on the crystal's structure and ground state.", "The crystal lies 26 meV per atom above another structure of this formula, one from OQMD in space group Immm."]}, "run_times": {"this_property": ["r²SCAN single point with electric field gradients, 2 runs (10 atoms): 17 s (1,008 k-points) and 29 s (1,920 k-points) on 16 vCPUs (AMD EPYC)."]}}